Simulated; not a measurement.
{"formula": "BaAgTe2Se4", "space_group": "I-42m", "property": "optical response and colour of a metal", "method": {"name": "r²SCAN+rVV10", "program": "dft", "known_error": "In our tests on 21 metals, its reflectance near 633 nm missed the measured one by 4 percentage points in the median, but by 19 to 28 in copper, TiN and AuAl₂, and in an earlier test by 38 in VN."}, "notes": ["The spectrum is that of independent particles, without local fields or spin–orbit coupling. The free electrons' damping isn't calculated, but taken as 0.1 eV. The transitions between bands are smeared by 0.1 eV, and their lifetimes, which would smooth peaks and dips, are left out.", "A reflectance is a flat surface's at normal incidence, and the colour is that of its mirror reflection in daylight. They and ε are means over polarisations. The film is free-standing and has that mean ε, and the sunlight is AM1.5G. The sphere is far smaller than the wavelength, and a value for a range is a mean over photon energy.", "The lowest plasmon is taken as the first energy at which ε₁ rises through zero with an ε₂ under 2, or under 5 if that zero is sharp. The strongest peak of energy loss can lie far higher. Over 8 eV ε₁ often grazes zero, so the plasmon can be many eV wide, and another zero could have counted. Its energy hasn't been tested against measurement."], "values": {"unscreened_plasma_energy_of_free_electrons_eV": 4.12, "least_unscreened_plasma_energy_over_polarisations_eV": 1.9, "polarisation_of_plasmon_and_onset": "across c", "lowest_plasmon_eV": 14.27, "interband_onset_eV": null, "reflectance_percent": {"450 nm": 32, "550 nm": 34, "633 nm": 40, "650 nm": 41}, "permittivity_at_633_nm": {"ε1": -1.4, "ε2": 6.0}, "interband_ε2": {"0.5 eV": 61, "0.75 eV": 32, "1 eV": 15, "1.25 eV": 9.9, "1.5 eV": 6.8, "2 eV": 5.7, "3 eV": 4.2, "5 eV": 5.9}, "plasmonic_quality_−ε1/ε2_at_633_nm": 0.24, "colour_CIELAB": {"L*": 66, "a*": 1, "b*": 4, "C*": 4}, "sunlight_absorbed_by_an_opaque_piece_percent": 52, "daylight_through_a_10_nm_film_percent": 54, "width_of_hyperbolic_range_eV": 0.6, "absorption_of_a_small_sphere_in_water_um2_per_um3": {"400 to 700 nm": 23, "700 to 1350 nm": 7.4}, "mean_interband_ε2_from_800_to_2500_nm": 22}, "structure": {"cell": {"a": 7.525, "c": 7.996}, "sites": [["Ag", "2a", 0, 0, 0], ["Ba", "2b", 0, 0, 0.5], ["Te", "4d", 0, 0.5, 0.25], ["Se", "8i", 0.2117, 0.2117, 0.1723]], "relaxed_in": "r²SCAN+rVV10", "starting_structure": "a calculated one from the Alexandria database"}, "ground_state": {"method": "r²SCAN+rVV10", "program": "dft", "energy_above_hull_meV_per_atom": 53, "magnetic_order": "none"}, "notes_on_the_results": {"notes": ["The free electrons' plasma energy is 4.12 eV (4.9 across c and 1.9 along c). The plasmon is given for light polarised across c, where the crystal conducts best. That polarisation's ε₁ first rises through zero at 2.94 eV, but with an ε₂ of 5.6 that is too damped to count as a plasmon. The lowest zero that is sharp, or has little loss, is the plasmon at 14.27 eV.", "Up to 8 eV, the mean ε₂ of the transitions between bands has local peaks of 7.7 at 3.6 eV and 7.3 at 4.7 eV. For light polarised across c, the ε₂ of the transitions between bands is already over 1 at 0.3 eV, the lowest energy that is looked at, so no onset is given. A clear window, in which it stays under 1 just above the plasmon, is looked for only where the plasmon lies under 5 eV.", "At 633 nm, by axis, ε is −4.1 + 7.9i across c and 3.9 + 2.3i along c. Depending on the polarisation, it reflects 52% across c and 15% along c, a contrast of 37 points.", "Between 0.5 and 5 eV, a small sphere of it in water absorbs with its most prominent peak at 2.84 eV, where its cross-section for each volume is 31 μm² per μm³ and ε is −0.92 + 6.0i for the polarisation that absorbs most. By 5 eV that cross-section has risen further, to 57. The sphere's plasmon needs ε₁ near −3.5 and a small ε₂.", "From 1.03 eV to 1.63 eV the crystal is hyperbolic: ε₁ is negative for one polarisation and positive for another, and in both larger in size than ε₂. The loss matters least at 1.60 eV, where ε is −9.6 + 8.6i across c and 3.6 + 3.2i along c. Its lower end is set by the positive ε₁, and just beyond it ε is 3.4 + 3.4i along c. Its upper end is set by the negative ε₁, and just beyond it ε is −8.6 + 8.6i across c."]}, "run_times": {"this_property": ["r²SCAN+rVV10 single point with independent-particle optics (8 atoms, 256 k-points, 130 bands, k·p interpolation between the k-points): 1.8 min on 4 vCPUs (Intel Xeon)."]}}